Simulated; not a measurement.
{"formula": "C12H12CaN2O8", "space_group": "P2_1/c", "property": "Bader charges", "method": {"name": "r²SCAN+rVV10, with Bader's analysis of the density", "program": "our DFT code", "known_error": "In our tests on over 100 crystals, our DFT code's and VASP's mean charges of an element differed by 0.01 e in the median, and by about 0.3 e at most, in perchlorates, where our DFT code's match a calculation with all the electrons."}, "notes": ["Sites are numbered by element in the order of the structure's list, and are given only where an element's atoms differ by 0.05 e or more.", "A Bader charge is not an oxidation state: in a salt it's usually smaller, and in an alloy it also counts how the atoms share the space.", "Our own script averages the atoms' charges, and gives any maximum of the density on a bond between two like atoms of a non-metal or metalloid to those atoms.", "The remaining notes are on the crystal's structure and ground state.", "The gap in r²SCAN+rVV10 is typically 20 to 30% too narrow, by our tests."], "structure": {"cell": {"a": 7.77, "b": 9.825, "c": 8.766, "beta": 94.91}, "sites": [["Ca", "2a", 0, 0, 0], ["C", "4e", 0.0897, 0.2065, 0.3138], ["C", "4e", 0.1868, 0.5147, 0.9429], ["C", "4e", 0.1997, 0.1265, 0.4317], ["C", "4e", 0.2775, 0.5825, 0.0618], ["C", "4e", 0.3117, 0.194, 0.5384], ["C", "4e", 0.4025, 0.1232, 0.6541], ["O", "4e", 0.018, 0.1435, 0.2015], ["O", "4e", 0.0753, 0.1681, 0.8372], ["O", "4e", 0.2962, 0.5661, 0.5414], ["O", "4e", 0.4643, 0.5794, 0.2809], ["N", "4e", 0.3818, 0.5131, 0.1665], ["H", "4e", 0.1031, 0.5725, 0.8611], ["H", "4e", 0.2718, 0.6913, 0.0805], ["H", "4e", 0.3266, 0.1968, 0.0331], ["H", "4e", 0.3515, 0.5767, 0.4452], ["H", "4e", 0.38, 0.5162, 0.6113], ["H", "4e", 0.4903, 0.1707, 0.7405]], "relaxed_in": "r²SCAN+rVV10", "starting_structure": "a measured one from the Crystallography Open Database"}, "values": {"mean_charges_e": {"Ca": 1.68, "C": 0.44, "O": -1.14, "N": -0.73, "H": 0.3}, "charges_of_unlike_sites_e": {"C1": 1.78, "C2": 0.0, "C3": 0.0, "C4": 0.41, "C5": 0.03, "C6": 0.42, "O1": -1.31, "O2": -1.3, "O3": -1.29, "O4": -0.69, "H1": 0.15, "H2": 0.16, "H3": 0.11, "H4": 0.63, "H5": 0.63, "H6": 0.14}, "mean_basin_volumes_Å3": {"Ca": 11.7, "C": 9.2, "O": 17.2, "N": 9.6, "H": 4.3}}, "ground_state": {"method": "r²SCAN+rVV10", "program": "our DFT code", "energy_above_hull_meV_per_atom": 266, "magnetic_order": "none"}, "run_times": {"this_property": ["Our DFT code, r²SCAN+rVV10 single point with Bader charges (70 atoms, 60 k-points): 54 s on 16 vCPUs (AMD EPYC)."]}}